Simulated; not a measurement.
{"formula": "Zn2CrF6", "space_group": "P2_1/c", "property": "band gap and magnetic moments under pressure", "method": {"name": "r²SCAN+U (U = 1 eV on Cr), from cells of slightly less and more volume with the shape and atoms relaxed, at 0 K", "program": "dft", "known_error": "In our tests of r²SCAN on nine mostly stiff crystals without moments, the gap's dE/d ln V was on average 1.0 eV from the measured one and its dE/dP 7 meV per GPa, though a soft crystal's error per GPa can be many times that, and those tests say nothing of a magnet's slopes."}, "notes": ["The remaining notes are on the crystal's structure and ground state.", "In our tests on five chlorides and bromides, the gap in r²SCAN with a U was up to 1.5 eV too narrow. We have tested no fluoride, whose gap may be several eV too narrow.", "r²SCAN+U can choose the wrong magnetic order, or give one to a crystal that really has none."], "caution": "The crystal's structure or ground state is in some doubt; see the notes after the results.", "values": {"gap_slope_with_pressure_meV_per_GPa": -25.8, "gap_slope_with_log_volume_eV": 1.36, "least_direct_gap_slope_with_log_volume_eV": 1.38, "log_moment_slope_with_log_volume": 0.03, "hydrostatic_bulk_modulus_GPa": 52.7}, "structure": {"cell": {"a": 5.359, "b": 4.705, "c": 10.171, "beta": 118.19}, "sites": [["Zn", "4e", 0.3223, 0.0329, 0.8145], ["Cr", "2a", 0, 0, 0], ["F", "4e", 0.0043, 0.2079, 0.1752], ["F", "4e", 0.3337, 0.1901, 0.0047], ["F", "4e", 0.3623, 0.7227, 0.1754]], "relaxed_in": "r²SCAN+U (U = 1 eV on Cr)", "starting_structure": "a calculated one from the Alexandria database"}, "ground_state": {"method": "r²SCAN+U", "program": "dft", "energy_above_hull_meV_per_atom": 80, "band_gap_eV": 1.12, "magnetic_order": "ferromagnetic", "kind_of_order_is_decided_in_this_method": false}, "notes_on_the_results": {"notes": ["With 2% less and more volume (steps of 0.02 in ln V), and the shape and atoms relaxed, in the same magnetic order, the pressure changes by +1.10 and −1.01 GPa, which is a bulk modulus of 52.7 GPa. Each 1% of volume changes a by 0.20%, b by 0.79% and c by −0.06%, and the angles too.", "The r²SCAN+U gap changes by −26 meV when squeezed and by +28 meV when stretched, so dE/d ln V is 1.36 eV and dE/dP is −25.8 meV per GPa.", "The least direct gap changes by −27 meV when squeezed and by +29 meV when stretched, so its dE/d ln V is 1.38 eV and its dE/dP is −26.2 meV per GPa.", "The integral of the spin density's size, which is 0.45 μB per atom, changes by −0.05% when squeezed and by +0.05% when stretched, so d ln m/d ln V is 0.03. The net moment doesn't change.", "The remaining notes are on the crystal's structure and ground state.", "The magnetic order is undecided, since the lowest states are too close to rank with confidence.", "The gap depends on the order: in r²SCAN+U and on the same k-points, another state, with opposed spins and no net moment, has a gap that is 0.06 eV wider."]}, "run_times": {"this_property": ["r²SCAN+U relaxation in a fixed cell, 7 runs (18 atoms, 168 k-points, spin-polarised): from 13 s (2 steps) to 99 s (5 steps) on 16 vCPUs, summing to 6.4 min.", "r²SCAN+U single point with band energies, 3 runs (18 atoms, 168 k-points, bands at 68 k-points, spin-polarised): 12 to 13 s each on 16 vCPUs (AMD EPYC), summing to 38 s.", "Together these used 1.9 vCPU-hours."]}}